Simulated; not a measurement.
{"property": "formation energy and charge levels of a defect in a 2D semiconductor or insulator", "host": "monolayer SnSe₂ (1T)", "formula": "SnSe2", "defect": "an adatom of O", "symbol": "O_ad", "series": ["Adatoms on monolayer SnSe₂, with what is put in changing", "Monolayers with O as an adatom, with the host changing"], "method": "Plane-wave PAW DFT in our DFT code, on a free-standing monolayer that repeats only in its plane, with no symmetry and no vibrations. r²SCAN+rVV10 made 101 rough relaxations in a cell of 36 sites at one k-point, from different sites, remade bonds, random moves and net spins, and from the lowest neutral shapes among 120 relaxations in the learned potential PET-MAD and in another. r²SCAN+rVV10 relaxed the lowest few at each charge in the main cell of 108 sites at Γ, and HSE06, which has no dispersion here, relaxed the lowest few of those, and each charge's shape at the next. r²SCAN+rVV10 also tried HSE06's lowest. rev-vdW-DF2 relaxed only r²SCAN+rVV10's lowest, or failing that HSE06's. Each of these three functionals has its own lattice, which is held. Forces were brought under 0.025 eV/Å. The charges from −2 to +2 were tried. The screened hybrid is a single point on HSE06's structure. It is r²SCAN with a share of exact exchange that follows the sheet's calculated screening, from 10% at short range to 100% at long range. Spin–orbit coupling is only in the values that name it, which are single points with any moment along the normal. Each listed charge's lowest state in the main cell was tested by our DFT code's search for lower electronic states. A charged cell is corrected to a lone defect by our own form of the dielectric-slab correction (after Komsa and others, Phys. Rev. X 4, 031044), with r²SCAN+rVV10's static polarisabilities and the far atoms' potentials.", "lab_check_and_known_error": "This kind missed its lab check for levels, sites and ionisation energies, and passed it for the type of doping. The levels were measured by tunnelling in Mo and W dichalcogenides on substrates, while these sheets are free, and are themselves uncertain by 0.1 to 0.35 eV. With spin–orbit shifts added, HSE06's one-electron levels missed 21 measured depths by 0.30 eV on average (14% of the gap, against a mark of 10%), mostly by being shallower, and ordered 87% of clearly different pairs rightly. Its charge transition levels missed 12 by 0.29 eV (15%), the screened hybrid's by 0.27 (14%), and both ordered only 55% rightly. HSE06 had the measured type of doping in 24 of 26 cases, and the site, shape or spin in 10 of 14, some of them measured on thicker crystals, and two hosts' ionisation energies missed by 3% on average. Before doubtful measurements were set aside those were 25 of 29, 10 of 15 and, for three hosts, 6%. No formation energy was checked against a measurement. In r²SCAN+rVV10, and mostly in Mo and W dichalcogenides, a cell about twice as large moved formation energies and levels by 0.02 eV on average (under 1% of the mean energy or gap), though a shallow carrier's can move by 0.2. In that functional VASP repeated 49 formation energies to 0.02 eV on average (0.7% of their mean size), and 99 levels to under 0.01 eV (0.3% of the gap). In 59 cases from across this kind, a search with three times the starts found an HSE06 state that was over 0.1 eV lower (4% of a typical gap) at 10 of 195 charges, by up to 0.85 eV, though at none in a Mo or W dichalcogenide.", "definitions": "A defect counts as named while its guests stay near their sites and no other atom leaves its own by most of a bond. Other defects of the same atoms, such as swaps, weren't searched in full. Charge transition levels are thermodynamic, between the lowest shapes and spins found at each charge, and include the weakly screened energy of charging a sheet in vacuum. Of the band gaps, only the screened hybrid's and G₀W₀'s have that energy too, so a level just beyond another method's edge (a negative depth) can be inside a free sheet's gap. The screened hybrid's depths can be a few tenths of an eV too large, as its gap is mostly wider than G₀W₀'s and lacks spin–orbit coupling. A substrate or a dielectric would narrow the gap, and make donors and acceptors shallower. A carrier spreads over the cell if its mean weight on the outer half of the atoms is over 60% of that on all. A charge that is only such a carrier isn't counted, and a method that doesn't hold a charge has no value for its levels. A defect that is positive at mid-gap acts as a donor, and one that is negative as an acceptor, while a neutral one may still be a deep trap. There two charges are given where a level lies within 0.1 eV, and a neutral defect's spread carrier counts as given up. The screening length is 2π times the in-plane polarisability. One-electron levels are Kohn–Sham eigenvalues above that method's valence band, aligned by the far atoms with no charge correction. They're among the ten bands on either side of the last filled one, less those that spread over the cell. Without spin or spin–orbit coupling each holds two electrons. HSE06's solid reservoirs have r²SCAN+rVV10's cells, which are scaled to its own minimum unless they hold layers, chains or molecules. In a limit that is rich in one of the host's elements, the monolayer sets the other's, and no further compound is considered. A method in which the monolayer is unstable against its elements has no such limits. Heights count from the bent sheet, and nearest atoms are in Å from the defect's middle, with z along the normal. Moments are Hirshfeld's. A small v is a vacancy.", "notes": ["In HSE06 and r²SCAN+rVV10 neutral O_ad is metastable, since the same atoms are lower as another defect, which is described at the end. No barrier between them was calculated, and no other neutral value is of that form.", "At the charge -1, r²SCAN+rVV10 didn't hold a further electron at the defect.", "At the charge -2, r²SCAN+rVV10 didn't hold a further electron at the defect.", "In HSE06 the charge +2 is stable over less than 0.15 eV, which is within the method's error."], "host_values": {"lattice_constants_Å": {"HSE06": [3.823], "r²SCAN+rVV10": [3.815], "rev-vdW-DF2": [3.848]}, "bonds_in_HSE06_Å": {"Sn–Se": [2.7]}, "band_gap_eV": {"HSE06": 1.52, "screened hybrid": 2.36, "r²SCAN+rVV10": 1.1, "rev-vdW-DF2": 0.71, "r²SCAN+rVV10 with spin–orbit coupling": 1.08, "G₀W₀ from r²SCAN, on HSE06's structure": 2.19}, "valence_band_from_the_vacuum_eV": {"HSE06": -6.58, "screened hybrid": -7.05, "r²SCAN+rVV10": -6.34, "rev-vdW-DF2": -6.17, "r²SCAN+rVV10 with spin–orbit coupling": -6.29}, "static_screening_length_in_r²SCAN+rVV10_Å": 57.8, "carriers_trapped_by_the_perfect_sheet": {"about": "In the same cells and methods, the sheet with no defect was searched for a pair of holes or of electrons that traps itself, from joined atoms and broken bonds, and in HSE06 for a single carrier, from a few distortions. A positive depth means that they are lower trapped than in the band, and a negative one that the state is metastable. No barrier to trapping was calculated, and none of this was checked against a measurement.", "states": [{"carriers": "two holes", "structure_in_HSE06": "Of the host's atoms, these have drawn together: Se–Se from 3.82 to 2.39 Å. Of the host's atoms, these have drawn apart: Se–Sn from 2.70 to 3.85 Å (×2). The sheet bends by 0.2 Å across the cell.", "transition": "(+2/0)", "above_the_valence_band_eV": {"HSE06": -0.08, "screened hybrid": 0.24, "r²SCAN+rVV10": -0.44}}]}, "formation_energy_eV_per_formula_unit": {"HSE06": -1.22, "r²SCAN+rVV10": -1.11, "rev-vdW-DF2": -0.81}}, "formation_energy_when_neutral_eV": {"caution": "Some of these results are doubtful; see the notes after them.", "from O₂ gas": {"HSE06": -0.52, "r²SCAN+rVV10": -0.72, "rev-vdW-DF2": -0.86}, "notes_on_the_results": {"caution": ["At the charge 0 the same atoms were 0.1 eV lower as another defect, in HSE06, which isn't counted."]}}, "energy_released_as_the_free_neutral_atom_joins_the_sheet_eV": {"HSE06": 3.23, "r²SCAN+rVV10": 3.55, "rev-vdW-DF2": 3.95}, "charge_with_the_Fermi_level_at_mid_gap": {"HSE06": "0", "screened hybrid": "0", "r²SCAN+rVV10": "0", "rev-vdW-DF2": "0"}, "charges_stable_within_the_gap": {"HSE06": [2, 0], "screened hybrid": [2, 0]}, "charge_transition_levels": [{"transition": "(+2/+1)", "caution": "Some of these results are doubtful; see the notes after them.", "from_the_vacuum_eV": {"HSE06": -6.33, "screened hybrid": -6.53, "r²SCAN+rVV10": -6.67, "r²SCAN+rVV10 with spin–orbit coupling": -6.66}, "above_the_valence_band_eV": {"HSE06": 0.25, "screened hybrid": 0.52, "r²SCAN+rVV10": -0.33, "r²SCAN+rVV10 with spin–orbit coupling": -0.37}, "below_the_conduction_band_eV": {"HSE06": 1.28, "screened hybrid": 1.84, "r²SCAN+rVV10": 1.43, "r²SCAN+rVV10 with spin–orbit coupling": 1.45}, "notes_on_the_results": {"caution": ["At the charge +2 the same atoms were 0.2 eV lower as another defect, in HSE06, which isn't counted. In HSE06 the charge +1 is never the lowest (negative U)."]}}, {"transition": "(+1/0)", "caution": "Some of these results are doubtful; see the notes after them.", "from_the_vacuum_eV": {"HSE06": -6.61, "screened hybrid": -6.68, "r²SCAN+rVV10": -6.5, "r²SCAN+rVV10 with spin–orbit coupling": -6.49}, "above_the_valence_band_eV": {"HSE06": -0.03, "screened hybrid": 0.36, "r²SCAN+rVV10": -0.17, "r²SCAN+rVV10 with spin–orbit coupling": -0.19}, "below_the_conduction_band_eV": {"HSE06": 1.55, "screened hybrid": 2.0, "r²SCAN+rVV10": 1.27, "r²SCAN+rVV10 with spin–orbit coupling": 1.27}, "notes_on_the_results": {"caution": ["In HSE06 and the screened hybrid the perfect sheet's own level for trapped holes is deeper than this one or within 0.2 eV of it, so in this step the defect holds them little better, if at all. At the charge 0 the same atoms were 0.1 eV lower as another defect, in HSE06, which isn't counted. In HSE06 the charge +1 is never the lowest (negative U)."]}}, {"transition": "(+2/0)", "caution": "Some of these results are doubtful; see the notes after them.", "from_the_vacuum_eV": {"HSE06": -6.47, "screened hybrid": -6.61, "r²SCAN+rVV10": -6.58, "rev-vdW-DF2": -6.49, "r²SCAN+rVV10 with spin–orbit coupling": -6.58}, "above_the_valence_band_eV": {"HSE06": 0.11, "screened hybrid": 0.44, "r²SCAN+rVV10": -0.25, "rev-vdW-DF2": -0.31, "r²SCAN+rVV10 with spin–orbit coupling": -0.28}, "below_the_conduction_band_eV": {"HSE06": 1.41, "screened hybrid": 1.92, "r²SCAN+rVV10": 1.35, "rev-vdW-DF2": 1.03, "r²SCAN+rVV10 with spin–orbit coupling": 1.36}, "notes_on_the_results": {"caution": ["In HSE06 the perfect sheet's own level for trapped holes is deeper than this one or within 0.2 eV of it, so in this step the defect holds them little better, if at all. At the charge +2 the same atoms were 0.2 eV lower as another defect, in HSE06, which isn't counted. At the charge 0 the same atoms were 0.1 eV lower as another defect, in HSE06, which isn't counted."]}}], "agreement_of_the_methods": "HSE06, r²SCAN+rVV10 and rev-vdW-DF2 agree on the sign of the formation energy from the elements, and span 0.34 eV, or 40% of the largest. HSE06, screened hybrid, r²SCAN+rVV10 and rev-vdW-DF2 agree on its charge at mid-gap. From the vacuum, the 3 functionals' (+2/+1) levels span 0.34 eV, or 22% of HSE06's gap. From the vacuum, the 3 functionals' (+1/0) levels span 0.18 eV, or 12% of HSE06's gap. From the vacuum, the 4 functionals' (+2/0) levels span 0.14 eV, or 9% of HSE06's gap.", "states": [{"charge": 2, "method": "HSE06", "net_spin_μB": 0, "structure": "One Se lies 0.42 Å outwards and 1.34 Å sideways from a site of Se, with 1 O at 1.72 Å, 1 Se at 2.37 Å and 1 Sn at 2.68 Å. From it, that site's other neighbours are 2 Sn at 3.47 and 4.20 Å. One O lies 0.18 Å outwards and 0.92 Å sideways from a site of Se, with 1 Se at 1.72 Å and 1 Sn at 2.11 Å. Of the host's atoms, these have drawn apart: Se–Sn from 2.70 to 3.54 Å and Se–Sn from 2.70 to 3.71 Å. The sheet bends by 0.3 Å across the cell.", "Bader_charges_e": ["Se +0.64", "O -1.12"], "one_electron_levels_in_the_gap_eV": {"HSE06": [], "r²SCAN+rVV10 with spin–orbit coupling": []}, "charge_correction_eV": 2.2, "nearest_atoms": ["Se -0.28 -0.81 2.01", "O 0.28 0.81 1.83", "Sn 1.50 1.67 0.34", "Se 1.47 -2.40 2.21", "Sn -0.78 -1.76 -0.45", "Sn -2.72 1.79 -0.23", "Se -2.56 -2.93 1.31", "Se 3.47 0.62 1.80", "Se 1.35 3.89 1.75", "Se -0.50 2.59 -1.30", "Se 1.41 -0.53 -1.27", "Se -4.25 0.46 1.41", "Se -2.56 3.76 1.58", "Se -2.57 -0.52 -1.78", "Sn 3.29 -1.63 0.35"], "next_states_found": [{"higher_by_eV": {"HSE06": 0.13}, "net_spin_μB": 0, "structure": "One O lies 0.01 Å beyond the sheet's outer plane of atoms, with 1 Se at 1.76 Å and 1 Sn at 2.06 Å. Of the host's atoms, these have drawn together: Se–Se from 3.82 to 2.39 Å. Of the host's atoms, these have drawn apart: Se–Sn from 2.70 to 3.33 Å, Se–Sn from 2.70 to 3.60 Å and Se–Sn from 2.70 to 3.94 Å. The sheet bends by 0.2 Å across the cell."}]}, {"charge": 1, "method": "HSE06", "net_spin_μB": 1, "structure": "One O lies 0.27 Å beyond the sheet's outer plane of atoms, with 1 Se at 1.71 Å and 1 Sn at 2.11 Å. Of the host's atoms, these have drawn apart: Se–Sn from 2.70 to 3.45 Å. The sheet bends by 0.2 Å across the cell.", "largest_moments_μB": ["Se 0.39", "O 0.19", "Se 0.07", "Se 0.07"], "Bader_charges_e": ["O -1.06"], "one_electron_levels_in_the_gap_eV": {"HSE06": ["0.69: down, empty, 74% on Se, 14% on O, 13% on Sn"], "r²SCAN+rVV10 with spin–orbit coupling": ["0.14: empty"]}, "charge_correction_eV": 0.54, "nearest_atoms": ["O 0.00 0.00 1.91", "Se 1.48 -0.85 1.90", "Sn -1.16 0.67 0.27", "Se -3.04 -0.53 1.73", "Se -1.06 2.90 1.72", "Sn 1.00 -2.87 -0.12", "Sn 2.98 0.57 -0.13", "Se -0.94 -1.52 -1.31", "Se 0.85 1.57 -1.31", "Se 2.88 2.68 1.60", "Se -0.88 -3.83 1.60"], "next_states_found": [{"higher_by_eV": {"HSE06": 0.41}, "net_spin_μB": 1, "structure": "One Se lies 0.41 Å outwards and 1.35 Å sideways from a site of Se, with 1 O at 1.72 Å, 1 Se at 2.38 Å and 1 Sn at 2.68 Å. From it, that site's other neighbours are 2 Sn at 3.48 and 4.20 Å. One O lies 0.18 Å outwards and 0.92 Å sideways from a site of Se, with 1 Se at 1.72 Å and 1 Sn at 2.11 Å. Of the host's atoms, these have drawn apart: Se–Sn from 2.70 to 3.51 Å and Se–Sn from 2.70 to 3.58 Å. The sheet bends by 0.3 Å across the cell."}]}, {"charge": 0, "method": "HSE06", "net_spin_μB": 0, "structure": "One O lies 0.20 Å beyond the sheet's outer plane of atoms, with 1 Se at 1.73 Å and 1 Sn at 2.06 Å. Of the host's atoms, these have drawn apart: Se–Sn from 2.70 to 3.40 Å. The sheet bends by 0.2 Å across the cell.", "Bader_charges_e": ["O -1.11"], "one_electron_levels_in_the_gap_eV": {"HSE06": [], "r²SCAN+rVV10 with spin–orbit coupling": []}, "nearest_atoms": ["O 0.00 0.00 1.92", "Se 1.50 -0.87 1.90", "Sn -1.10 0.63 0.29", "Se -1.05 2.89 1.74", "Se -3.03 -0.55 1.74", "Sn 3.00 0.50 0.11", "Sn 1.06 -2.86 0.11", "Se 0.93 1.54 -1.24", "Se -0.87 -1.58 -1.24", "Se 2.93 2.72 1.70", "Se -0.89 -3.91 1.70"]}], "lowest_neutral_shapes_of_the_search": [{"method": "r²SCAN+rVV10, roughly, in the small cell", "above_the_lowest_eV": 0.0, "net_spin_μB": 0, "structure": "One O lies 0.19 Å beyond the sheet's outer plane of atoms, with 1 Se at 1.74 Å and 1 Sn at 2.07 Å. Of the host's atoms, these have drawn apart: Se–Sn from 2.71 to 3.40 Å."}, {"method": "r²SCAN+rVV10, roughly, in the small cell", "above_the_lowest_eV": 1.03, "net_spin_μB": 0, "structure": "One O lies 1.54 Å beyond the sheet's outer plane of atoms, in line with a site of Se along the normal, with 1 Se at 1.65 Å."}, {"method": "r²SCAN+rVV10, roughly, in the small cell", "above_the_lowest_eV": 1.14, "net_spin_μB": 0, "structure": "One O lies 1.28 Å beyond the sheet's outer plane of atoms, leaning from its nearest atom, with 1 Se at 1.68 Å. Of the host's atoms, these have drawn apart: Se–Sn from 2.71 to 3.45 Å."}], "the_same_neutral_atoms_as_another_defect": {"lower_by_eV": {"HSE06": 0.12, "r²SCAN+rVV10": 0.19}, "method": "HSE06", "net_spin_μB": 0, "structure": "One Se lies 0.88 Å beyond the sheet's outer plane of atoms, bridging two atoms, with 1 Se at 2.28 Å and 1 Sn at 2.62 Å. One O lies 0.88 Å inwards and 0.27 Å sideways from a site of Se, with 3 Sn at 2.11 and 2.17 (×2) Å. Of the host's atoms, these have drawn apart: Se–Sn from 2.70 to 3.73 Å. The sheet bends by 0.2 Å across the cell."}, "run_times": ["r²SCAN+rVV10 single point in our DFT code (36 atoms): 18 s on 4 vCPUs (AMD EPYC).", "r²SCAN+rVV10 rough relaxations of the search, up to eight in turn, in our DFT code, 17 runs (37 atoms): 78 to 1,805 s each on 4 vCPUs (AMD EPYC, Intel Xeon).", "relaxations with a learned potential, and not DFT (37 atoms): 3 s on one shared H100.", "relaxations with the learned potential PET-MAD, and not DFT (37 atoms): 74 s on 16 vCPUs (AMD EPYC).", "r²SCAN+rVV10 single point in our DFT code, 5 runs (108 to 109 atoms): 64 to 192 s each on 16 vCPUs (AMD EPYC).", "r²SCAN+rVV10 relaxation in our DFT code, 13 runs (109 atoms): 138 to 1,826 s each on 16 vCPUs (AMD EPYC, AMD EPYC 9755, Intel Xeon).", "HSE06 single point in our DFT code (108 atoms): 17 s on one H200.", "HSE06 relaxation in our DFT code, 4 runs (109 atoms): 778 to 2,118 s each on 16 vCPUs (AMD EPYC, AMD EPYC 9755).", "HSE06 relaxation in our DFT code, 7 runs (109 atoms): 16 to 34 s each on one H200.", "r²SCAN+rVV10 search for a lower electronic state in our DFT code, 4 runs (109 atoms): 204 to 430 s each on 16 vCPUs (AMD EPYC).", "HSE06 search for a lower electronic state in our DFT code, 3 runs (109 atoms): 51 to 53 s each on one H200.", "HSE06 search for a lower electronic state in our DFT code, in which at least one calculation stopped for want of memory (109 atoms): 964 s on 16 vCPUs (AMD EPYC).", "HSE06 search for a lower electronic state in our DFT code (109 atoms): 995 s on 60 vCPUs (AMD EPYC).", "screened hybrid single point in our DFT code (108 atoms): 58 s on one H200.", "screened hybrid single point with a search for a lower electronic state in our DFT code (109 atoms): 1,488 s on 32 vCPUs (AMD EPYC).", "rev-vdW-DF2 single point in our DFT code (108 atoms): 41 s on 16 vCPUs (AMD EPYC).", "rev-vdW-DF2 relaxation with a search for a lower electronic state in our DFT code, 3 runs (109 atoms): 184 to 392 s each on 16 vCPUs (AMD EPYC, Intel Xeon).", "r²SCAN+rVV10 spin–orbit single point in our DFT code (108 atoms): 20 s on one H200.", "r²SCAN+rVV10 spin–orbit single point with a search for a lower electronic state in our DFT code (109 atoms): 878 s on 32 vCPUs (Intel Xeon).", "screened hybrid single point with a search for a lower electronic state in our DFT code (109 atoms): 155 s on one H100.", "r²SCAN+rVV10 spin–orbit single point with a search for a lower electronic state in our DFT code, 2 runs (109 atoms): 15 to 41 s each on one H200.", "screened hybrid single point with a search for a lower electronic state in our DFT code (109 atoms): 64 s on one H200."]}